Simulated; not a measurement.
{"formula": "Na3BiHg2O6", "space_group": "C2/m", "property": "spin–orbit splittings at the band edges", "method": {"name": "r²SCAN with spin–orbit coupling", "program": "dft", "known_error": "In our tests on 11 semiconductors with no atom heavier than tellurium, r²SCAN's split-off energies were typically 5% under the measured ones (in Carrier and Wei, arXiv:cond-mat/0403409), while its gaps are usually too narrow, and its spin splittings have had only one test against measurement (Sakano et al., arXiv:1205.3005)."}, "notes": ["The bands, and so the gap, were made self-consistent with spin–orbit coupling, with no atom moved.", "The crystal has an inversion, which with time reversal keeps every level twofold, so no band's spins are split.", "Coordinates of k are in the reciprocal axes of the conventional cell."], "values": {"r²SCAN_gap_without_the_coupling_eV": 0.54, "r²SCAN_gap_with_the_coupling_eV": 0.51, "valence_top_at": "near k = (0.17, 0, 0.42)", "conduction_bottom_at": "Γ", "valence_spin_splitting_meV": 0, "valence_spin_splitting_coefficient_α_eV_Å": 0, "conduction_spin_splitting_meV": 0, "conduction_spin_splitting_coefficient_α_eV_Å": 0}, "structure": {"cell": {"a": 5.982, "b": 10.066, "c": 5.856, "beta": 112.16}, "sites": [["Na", "2a", 0, 0, 0], ["Na", "4g", 0, 0.3279, 0], ["Bi", "2d", 0, 0.5, 0.5], ["Hg", "4h", 0, 0.1679, 0.5], ["O", "4i", 0.2741, 0, 0.7104], ["O", "8j", 0.2194, 0.3496, 0.7349]], "relaxed_in": "r²SCAN", "starting_structure": "a calculated one from the Alexandria database"}, "ground_state": {"method": "r²SCAN", "program": "dft", "energy_above_hull_meV_per_atom": 33, "magnetic_order": "none"}, "notes_on_the_results": {"notes": ["Without the coupling, neither edge is a threefold level that lies clear of the other bands, so no split-off energy is given.", "The remaining notes are on the crystal's structure and ground state.", "At its size, the gap in r²SCAN is typically 20 to 40% too narrow, by our tests, and can be under half the real one."]}, "run_times": {"this_property": ["r²SCAN+SOC single point with band energies (12 atoms, 100 k-points, with a search for the band edges over many further k-points): 22 s on 16 vCPUs (Intel Xeon)."]}}